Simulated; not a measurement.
{"formula": "LaYCu3", "space_group": "Cmcm", "property": "Bader charges", "method": {"name": "r²SCAN, with Bader's analysis of the density", "program": "our DFT code", "known_error": "In our tests on over 100 crystals, our DFT code's and VASP's mean charges of an element differed by 0.01 e in the median, and by about 0.3 e at most, in perchlorates, where our DFT code's match a calculation with all the electrons."}, "notes": ["Sites are numbered by element in the order of the structure's list, and are given only where an element's atoms differ by 0.05 e or more.", "A Bader charge is not an oxidation state: in a salt it's usually smaller, and in an alloy it also counts how the atoms share the space.", "Our own script averages the atoms' charges, and gives any maximum of the density on a bond between two like atoms of a non-metal or metalloid to those atoms.", "Electrons between the atoms, as in an electride, count as an atom's unless the density has a maximum there."], "structure": {"cell": {"a": 3.82, "b": 26.065, "c": 4.23}, "sites": [["La", "4c", 0, 0.0722, 0.25], ["Y", "4c", 0, 0.7956, 0.25], ["Cu", "4c", 0, 0.3792, 0.25], ["Cu", "4c", 0, 0.4752, 0.25], ["Cu", "4c", 0, 0.6745, 0.25]], "relaxed_in": "r²SCAN", "starting_structure": "a calculated one from the Alexandria database"}, "values": {"mean_charges_e": {"La": 1.41, "Y": 1.51, "Cu": -0.98}, "charges_of_unlike_sites_e": {"Cu1": -0.86, "Cu2": -0.72, "Cu3": -1.35}, "mean_basin_volumes_Å3": {"La": 22.5, "Y": 18.2, "Cu": 21.5}}, "ground_state": {"method": "r²SCAN", "program": "our DFT code", "energy_above_hull_meV_per_atom": 13, "magnetic_order": "none"}, "run_times": {"this_property": ["Our DFT code, r²SCAN single point with Bader charges (10 atoms, 560 k-points): 21 s on 16 vCPUs (Intel Xeon)."]}}